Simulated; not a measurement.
{"formula": "BaGdAuS3", "space_group": "Cmcm", "property": "effective masses", "method": {"name": "r²SCAN without spin–orbit coupling or phonons, as the bare bands' conductivity masses, averaged over each edge's carriers at 300 K", "program": "The DFT code and BoltzTraP2 26.3.1", "known_error": "We have no test on magnets, whose masses depend strongly on the functional."}, "notes": ["A carrier's mass is the harmonic mean over directions.", "The distance to the next band is the least at one k-point, among the states within 0.1 eV of the edge.", "Spin–orbit coupling on its heavy atoms can change the masses markedly.", "The moments are held in their order, which a real crystal may have lost at 300 K. Another order, even of nearly the same energy, can halve or double a heavy mass.", "The remaining notes are on the crystal's structure and ground state.", "The gap in r²SCAN is typically 20 to 30% too narrow, by our tests.", "r²SCAN can choose the wrong magnetic order, or give one to a crystal that really has none."], "values": {"electron_mass_mₑ": 1.2, "electron_masses_by_direction_mₑ": {"along a": 0.73, "along c": 1.6, "along b": 1.8}, "electron_density_of_states_mass_mₑ": 1.2, "effective_density_of_conduction_states_at_300_K_per_cm3": 3.4e+19, "distance_to_the_next_conduction_band_of_its_spin_eV": 0.06, "hole_mass_mₑ": 0.98, "hole_masses_by_direction_mₑ": {"along a": 0.52, "along c": 1.4, "along b": 2.4}, "hole_density_of_states_mass_mₑ": 1.1, "effective_density_of_valence_states_at_300_K_per_cm3": 2.8e+19, "distance_to_the_next_valence_band_of_its_spin_eV": 0.05}, "structure": {"cell": {"a": 4.125, "b": 13.744, "c": 10.401}, "sites": [["Ba", "4c", 0, 0.2537, 0.25], ["Gd", "4a", 0, 0, 0], ["Au", "4c", 0, 0.5381, 0.25], ["S", "4c", 0, 0.9239, 0.25], ["S", "8f", 0, 0.3642, 0.5511]], "relaxed_in": "r²SCAN", "starting_structure": "a calculated one from the Alexandria database"}, "ground_state": {"method": "r²SCAN", "program": "dft", "energy_above_hull_meV_per_atom": 59, "magnetic_order": "antiferromagnetic"}, "notes_on_the_results": {"notes": ["The magnetic cell is twice as large as the crystal's primitive cell. That folds the bands, so the next band can be the same one, brought from another wavevector."]}, "run_times": {"this_property": ["r²SCAN single point with band energies, 8 runs (24 atoms, 72 k-points, spin-polarised): from 60 s (bands at 32 k-points) to 3.8 min (bands at 215 k-points) on 16 vCPUs (Intel Xeon), summing to 19 min.", "BoltzTraP2, band interpolation and Boltzmann transport (24 atoms, 28 bands, 548 irreducible k-points): 28 s on 4 vCPUs (AMD EPYC).", "Together these used 5.1 vCPU-hours."]}}